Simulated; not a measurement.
{"formula": "Rb3Na2IrO6", "space_group": "C2/m", "property": "plasma frequency and Fermi velocity", "method": {"name": "r²SCAN", "program": "The DFT code and BoltzTraP2 26.3.1", "known_error": "In our tests on 28 metals, its plasma frequencies missed the measured ones by 13% in the median and were mostly too high, most of all in the magnets Fe and FeSn, at 1.7 and 2.6 times the measured."}, "notes": ["BoltzTraP2 interpolated the bands from 889 irreducible k-points. The sums over the Fermi surface are at 300 K, without spin–orbit coupling. The plasma frequency is Drude's, unscreened. All electrons are taken to have one mean free path λ, which isn't calculated. Correlations that make electrons heavier are left out.", "These are the figures of the magnetic order that is given, and can change much with that order.", "The remaining notes are on the crystal's structure and ground state.", "Without a U, r²SCAN can turn an insulating oxide or halide with moments into a metal.", "The magnetic orders were compared without spin–orbit coupling, which is strong on Ir, and can change which is lowest.", "r²SCAN can give a metal moments that are too large, or that the real one lacks, and can choose the wrong order."], "structure": {"cell": {"a": 5.943, "b": 10.286, "c": 6.422, "beta": 107.55}, "sites": [["Rb", "2a", 0, 0, 0], ["Rb", "4g", 0, 0.3234, 0], ["Na", "4h", 0, 0.1649, 0.5], ["Ir", "2d", 0, 0.5, 0.5], ["O", "4i", 0.2959, 0, 0.6847], ["O", "8j", 0.1941, 0.3671, 0.6744]], "relaxed_in": "r²SCAN", "starting_structure": "a calculated one from the Alexandria database"}, "values": {"plasma_frequency_eV": 0.91, "rms_fermi_velocity_1e5_m_per_s": 0.95, "resistivity_times_mean_free_path_1e-16_ohm_m2": 60.4, "lowest_plasma_frequency_eV": 0.69, "highest_plasma_frequency_eV": 1.11, "resistivity_times_mean_free_path_along_best_axis_1e-16_ohm_m2": 42.6, "resistivity_times_mean_free_path_along_worst_axis_1e-16_ohm_m2": 107, "spin_polarisation_of_current_percent": 100}, "ground_state": {"method": "r²SCAN", "program": "dft", "energy_above_hull_meV_per_atom": 38, "magnetic_order": "ferromagnetic"}, "notes_on_the_results": {"notes": ["The plasma frequency is 1.11 eV at 3° from [101], 0.88 at 2° from [10−1] and 0.69 along b, with a root mean square of 0.91.", "The resistivity times λ is 42.6 × 10⁻¹⁶ Ω m² at 2° from [101], 59.5 at 7° from [10−1] and 107 along b, with a harmonic mean of 60.4.", "The mean plasma frequency is 0.91 eV for the majority spin and 0.00 eV for the minority spin, which add in squares. In these sums the two spins have 0.54 and 0.00 states per eV and atom. With one relaxation time, the current's spin polarisation is 100%, in favour of the majority spin."]}, "run_times": {"this_property": ["r²SCAN single point with band energies, 5 runs (12 atoms, 576 k-points, spin-polarised): from 16 s (bands at 129 k-points) to 42 s (bands at 320 k-points) on 16 vCPUs, summing to 2.1 min.", "BoltzTraP2, band interpolation and Boltzmann transport, 3 runs (12 atoms, 4 bands): from 4 s (129 irreducible k-points) to 7 s (889 irreducible k-points) on 4 vCPUs (Intel Xeon), summing to 16 s.", "Together these used 35 vCPU-minutes."]}}